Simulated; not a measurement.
{"formula": "Cd3SeS2", "space_group": "Fdd2", "property": "point defect", "of": {"defect": "interstitial Se"}, "method": {"name": "HSE06 supercell at one k-point, with the atoms held where r²SCAN+rVV10 left them after a search in PBEsol, and corrected for its size", "program": "VASP 6.6.1, with our DFT code for the band gap and the permittivities, and pydefect 0.10.1 for the correction"}, "notes": ["Charges from +2 to −2 were calculated, in a supercell of 72 atoms whose images lie 11.9 Å apart. There, at one mean-value k-point, away from Γ, VASP relaxed 22 defect structures with PBEsol, and then, with r²SCAN+rVV10, the best at each charge that the defect held. A relaxation stops, often at its first step in the second functional, once it is predicted to gain under 4 meV more in the first or 8 meV in the second, and that gain is counted. One that runs out of steps may have up to 50 meV left. The size correction (after Kumagai and Oba) uses a static permittivity of 9.3.", "The remaining notes are on the crystal's structure and ground state.", "The gap in r²SCAN+rVV10 is typically 20 to 30% too narrow, by our tests."], "caution": "Some of these results are doubtful; see the notes after them.", "structure": {"cell": {"a": 8.391, "b": 25.18, "c": 11.857}, "sites": [["Cd", "16b", 0.0003, 0.2462, 0], ["Cd", "16b", 0.007, 0.0815, 0.5045], ["Cd", "16b", 0.0073, 0.4174, 0.5066], ["Se", "16b", 0.0007, 0.3317, 0.1283], ["S", "8a", 0, 0, 0.1292], ["S", "8a", 0, 0, 0.6293], ["S", "16b", 0.0004, 0.1656, 0.1284]], "relaxed_in": "r²SCAN+rVV10", "starting_structure": "a calculated one from the Alexandria database"}, "values": {"host_band_gap_eV": 1.89, "stable_charges": [2, 0], "further_charges_may_be_stable": true, "transition_levels": [{"charges": "+2/0", "above_valence_band_eV": 0.5, "below_conduction_band_eV": 1.4}]}, "ground_state": {"method": "r²SCAN+rVV10", "program": "our DFT code", "energy_above_hull_meV_per_atom": 5, "magnetic_order": "none"}, "notes_on_the_results": {"notes": ["VASP then ran HSE06 on three of the defect's structures and on the perfect cell, with the atoms held. Those are the states that were stable in r²SCAN or might become so, and the hybrid hasn't tested any other charge. The valence-band top is the perfect cell's highest level, moved by r²SCAN's step from its k-point to the true top, and the gap of 1.9 eV is HSE06's by our DFT code.", "As the Fermi level rises through the gap, the defect's charge goes from +2 to 0. (+2/0) lies 0.50 eV above the valence-band top and 1.40 eV below the conduction-band bottom. It takes more than one electron at once, but there the charge +1 lies 0.00 eV higher, so near that a negative U isn't shown. No negative state was found to be stable in the gap.", "Counting from the valence-band top, the study from r²SCAN+rVV10's energies, in the same gap, has (+2/+1) at 0.40 eV; (+1/0) at 0.53 eV.", "At a charge of 0, it has 1 S at 2.23 Å and 2 Cd at 2.60 to 2.66 Å, and one S atom has moved 1.2 Å away from it. At a charge of +2, it has 1 S at 2.26 Å and 1 Se at 2.42 Å, and one Cd atom has moved 2.0 Å away from it.", "Only its likeliest places were calculated, so a lower one may have been missed. At a charge of +2 it has pushed one Cd so far that it may have taken that atom's site, and left that atom as the interstitial. The two may then cost less apart. Only the nearest neighbours are listed, so longer bonds may be left out."], "on_the_method": {"known_error": "This sort of defect wasn't checked systematically, but donors' levels deeper than 0.1 eV were 0.3 eV from measured ones on average, and anion vacancies' 0.5 eV."}}, "run_times": {"this_property": ["Our DFT code, r²SCAN single point (24 atoms, 25 k-points): 76 s on 4 vCPUs (AMD EPYC).", "Our DFT code, r²SCAN single point (24 atoms, 75 k-points): 25 s on 16 vCPUs (AMD EPYC).", "Our DFT code, r²SCAN single point with band energies (24 atoms, 25 k-points, bands at 33 k-points): 31 s on 16 vCPUs (AMD EPYC).", "Our DFT code, r²SCAN single point with band energies (24 atoms, 25 k-points, bands at 4 k-points): 43 s on 4 vCPUs (AMD EPYC).", "Our DFT code, HSE06 single point (24 atoms, 32 k-points): 5.1 min on 32 vCPUs (AMD EPYC).", "Our DFT code, r²SCAN single point with band energies (24 atoms, 32 k-points, bands at 4 k-points): 32 s on 4 vCPUs (AMD EPYC).", "Our DFT code, r²SCAN DFPT Γ-point phonons, permittivity and Born charges with their ground state (24 atoms, 48 k-points, 160-point k-mesh for the density and further k-points of its own for the field's response): 8.0 min on 16 vCPUs (AMD EPYC).", "pydefect, finite-size charge corrections, 20 runs: 2 to 3 s each on 4 vCPUs (AMD EPYC), summing to 45 s.", "Its runs, timed or not, include those on the perfect crystal, and the semilocal search for the defect's structures."]}}